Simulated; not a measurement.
{"formula": "CsLaCdO3", "space_group": "P2_1/m", "property": "band gap", "method": {"name": "HSE06, without phonons or spin–orbit coupling, but for the values that name the coupling", "program": "dft", "known_error": "In our tests on 31 oxides and halides of Zn, Cd, Ga, In, Ge, Sn or Sb, HSE06's gap was nearly always narrower than the measured one, by 0.55 eV on average."}, "notes": ["Coordinates of k are in the reciprocal axes of the conventional cell."], "values": {"band_gap_eV": 3.57, "gap_type": "indirect", "valence_top_at": "zone-boundary point k = (0, 0, 0.5)", "conduction_bottom_at": "Γ", "least_direct_gap_eV": 3.62, "least_direct_gap_at": "Γ", "band_gap_with_spin_orbit_eV": 3.55}, "structure": {"cell": {"a": 7.291, "b": 3.823, "c": 9.937, "beta": 107.53}, "sites": [["Cs", "2e", 0.157, 0.25, 0.1967], ["La", "2e", 0.3668, 0.25, 0.8444], ["Cd", "2e", 0.8268, 0.25, 0.4456], ["O", "2e", 0.0462, 0.25, 0.6419], ["O", "2e", 0.5673, 0.25, 0.2856], ["O", "2e", 0.6774, 0.25, 0.0115]], "relaxed_in": "r²SCAN", "starting_structure": "a calculated one from the Alexandria database"}, "ground_state": {"method": "r²SCAN", "program": "dft", "energy_above_hull_meV_per_atom": 76, "band_gap_eV": 2.65, "magnetic_order": "none"}, "notes_on_the_results": {"notes": ["The gap with spin–orbit coupling is HSE06's, less the 0.02 eV that the coupling takes from the gap in r²SCAN on this structure."]}, "run_times": {"this_property": ["HSE06 single point with band energies (12 atoms, 36 k-points, bands at 5 k-points): 32 s on 16 vCPUs (Intel Xeon).", "r²SCAN+SOC single point with band energies (12 atoms, 36 k-points, with a search for the band edges over many further k-points): 17 s on 16 vCPUs (Intel Xeon).", "Together these used 13 vCPU-minutes.", "Of these, the runs added for a study of the band edges with spin–orbit coupling (methods run: r²SCAN+SOC) used 4.5 vCPU-minutes.", "A calculation may also rest on runs that weren't added for it."]}}